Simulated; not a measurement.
{"formula": "HfPtIn", "space_group": "P-62c", "property": "optical response and colour of a metal", "method": {"name": "r²SCAN", "program": "dft", "known_error": "In our tests on 21 metals, its reflectance near 633 nm missed the measured one by 4 percentage points in the median, but by 19 to 28 in copper, TiN and AuAl₂, and in an earlier test by 38 in VN."}, "notes": ["The spectrum is that of independent particles, without local fields or spin–orbit coupling. The free electrons' damping isn't calculated, but taken as 0.1 eV. The transitions between bands are smeared by 0.1 eV, and their lifetimes, which would smooth peaks and dips, are left out.", "A reflectance is a flat surface's at normal incidence, and the colour is that of its mirror reflection in daylight. They and ε are means over polarisations. The film is free-standing and has that mean ε, and the sunlight is AM1.5G. The sphere is far smaller than the wavelength, and a value for a range is a mean over photon energy.", "The lowest plasmon is taken as the first energy at which ε₁ rises through zero with an ε₂ under 2, or under 5 if that zero is sharp. The strongest peak of energy loss can lie far higher. Over 8 eV ε₁ often grazes zero, so the plasmon can be many eV wide, and another zero could have counted. Its energy hasn't been tested against measurement."], "caution": "The crystal's structure or ground state is in some doubt; see the notes after the results.", "values": {"unscreened_plasma_energy_of_free_electrons_eV": 1.56, "least_unscreened_plasma_energy_over_polarisations_eV": 0.95, "polarisation_of_plasmon_and_onset": "along c", "lowest_plasmon_eV": 13.6, "interband_onset_eV": null, "reflectance_percent": {"450 nm": 50, "550 nm": 55, "633 nm": 54, "650 nm": 54}, "permittivity_at_633_nm": {"ε1": 11, "ε2": 27}, "interband_ε2": {"0.5 eV": 25, "0.75 eV": 13, "1 eV": 22, "1.25 eV": 26, "1.5 eV": 28, "2 eV": 26, "3 eV": 15, "5 eV": 12}, "colour_CIELAB": {"L*": 79, "a*": -3, "b*": 4, "C*": 5}, "sunlight_absorbed_by_an_opaque_piece_percent": 47, "daylight_through_a_10_nm_film_percent": 17, "width_of_hyperbolic_range_eV": 0.0, "absorption_of_a_small_sphere_in_water_um2_per_um3": {"400 to 700 nm": 12, "700 to 1350 nm": 3.1}, "mean_interband_ε2_from_800_to_2500_nm": 22}, "structure": {"cell": {"a": 7.429, "c": 7.209}, "sites": [["Hf", "6h", 0.0201, 0.4085, 0.25], ["Pt", "2b", 0, 0, 0.25], ["Pt", "4f", "1/3", "2/3", 0.5368], ["In", "6g", 0.7301, 0, 0]], "relaxed_in": "r²SCAN", "starting_structure": "a guess, made by putting other elements into another crystal's structure, and relaxing or resizing it with learned potentials"}, "ground_state": {"method": "r²SCAN", "program": "dft", "energy_above_hull_meV_per_atom": 1, "magnetic_order": "none"}, "notes_on_the_results": {"notes": ["The free electrons' plasma energy is 1.56 eV (0.9 across c and 2.3 along c). The plasmon is given for light polarised along c, where the crystal conducts best. That polarisation's ε₁ first rises through zero at 0.25 eV, but with an ε₂ of 76 that is too damped to count as a plasmon. The lowest zero that is sharp, or has little loss, is the plasmon at 13.60 eV.", "Up to 8 eV, the mean ε₂ of the transitions between bands has a local peak of 27 at 1.9 eV. For light polarised along c, the ε₂ of the transitions between bands is already over 1 at 0.3 eV, the lowest energy that is looked at, so no onset is given. A clear window, in which it stays under 1 just above the plasmon, is looked for only where the plasmon lies under 5 eV.", "At 633 nm, depending on the polarisation, it reflects 56% across c and 51% along c, a contrast of 5 points.", "The absorption of a small sphere of it in water has no strong, clear peak between 0.5 and 5 eV, but rises to 42 μm² per μm³ by 5 eV. The sphere's plasmon needs ε₁ near −3.5 and a small ε₂.", "From 2.47 eV to 2.84 eV, ε₁ is negative for one polarisation and positive for another, and that is the widest of several such stretches. But to count as hyperbolic it has to be larger in size than ε₂ in both, and no such range is 0.05 eV wide. Within that stretch it comes nearest at 2.68 eV, where ε is −1.4 + 19i across c and 2.3 + 15i along c.", "The remaining notes are on the crystal's structure and ground state.", "Learned potentials relaxed some other structures of this formula and put them higher, and DFT didn't calculate them, so one may still be lower."]}, "run_times": {"this_property": ["r²SCAN single point with independent-particle optics (18 atoms, 6×6×6 k-mesh, 332 bands, k·p interpolation between the k-points): 6.7 min on 4 vCPUs (Intel Xeon)."]}}